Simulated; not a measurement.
{"subject": "Segregation of Ga to the coincidence interface of Cu(111) with Ti-terminated TiN(111)", "series": ["Guests at the coincidence interface of Cu(111) with Ti-terminated TiN(111), in which the guest changes", "Ga at the interfaces of Cu (fcc), in which the other material or the faces that meet changes"], "method": "Plane-wave PAW r²SCAN, at a cutoff of 510 eV, with no spin–orbit coupling, zero-point energy or entropy. The periodic cell has 147 sites and one guest for every 0.66 nm² of the interface, 8.8 Å from its images. Its size is fixed, and its second interface, whose atoms are held, is 14.7 Å away across the Cu. The learned potential PET-MAD proposed forms at the interface from 19 starts. r²SCAN relaxed 6 of those forms, mostly the likeliest to be lowest. The perfect crystal, in a cell of 108 sites, was searched likewise. The starts had the guest both on sites and in holes, and an atom that it replaces goes to the perfect crystal. A guest beside a vacancy wasn't tried, and a large one may lie lower there. Nor was it tried on the sites of the TiN or inside that, where it may lie lower. Relaxations ran to 0.015 eV/Å, looser than the program's default, on 6 k-points with a Gaussian smearing of 0.25 eV. Each energy is a single point on 35 k-points, at a smearing of 0.15 eV, with a search for lower electronic states, extrapolated to no smearing. In those the program solves a few k-points and interpolates to the rest, which isn't its default, and the search's trials take a coarser mesh. The other cells' meshes are about as dense. The other methods are such single points on r²SCAN's lowest structures, scaled to their own volume of Cu: PBEsol (480 eV, lengths × 0.9964) and RPBE (480 eV, lengths × 1.0269). Neighbours are an element's atoms up to 1.25 times as far as its nearest. A Bader charge is left out where the program warned that the basins are ill-defined. A segregation energy is a form's energy less that of the guest's lowest form in the perfect crystal, so a negative one means that the interface binds it. Whether the guest would dissolve or precipitate isn't tested.", "known_errors": "In our tests on 6 cases at interfaces, twice the area moved the lowest segregation energy by 0.04 eV on average (8% of the mean size, and at most 0.11 eV), and the change in the work of separation by 0.07 eV on average (8% of the mean size, and at most 0.18 eV). Harder searches on other potentials found a form over 0.05 eV lower, in the bulk or at the interface, in none of 20 random cases, and on the faces in 4 of 20. None of those tests had a compound wire or SiO2. ", "lab_check": "Too few measurements could be compared to pass or fail our segregation energies at interfaces. Against the only one, a loosely measured enthalpy at Al's interface with Al₂O₃, r²SCAN bound the guest too weakly, by 57% of the measured size.", "clean_interface": {"method": "r²SCAN", "surface_cells_of_wire_and_partner": [4, 3], "angle_between_their_shortest_lattice_vectors_deg": 30.0, "wire_strain_percent": 0, "partner_principal_strains_percent": [-2.4, -2.4], "wire_thickness_A": 14.7, "partner_thickness_A": 9.6, "wire_atoms_in_a_full_layer": 12, "wire_atoms_added_at_the_interface": 0, "wires_outer_layers": [{"atoms": 12, "spacing_from_the_partners_first_layer_A": 2.27}], "pairs_across_the_interface": {"Cu-N": {"shortest_A": 3.52}, "Cu-Ti": {"shortest_A": 2.5, "within_3.5_A": {"pairs_per_nm2": 54.2, "mean_A": 2.87}}}, "work_of_separation_J_m2": 3.65, "work_of_parting_one_layer_within_the_wire_J_m2": 3.0, "found_by": "learned potentials' searches over translations and the number of the wire's atoms, with the lowest forms relaxed in r²SCAN. The orientation and termination were chosen, and the interface was kept sharp."}, "in_the_perfect_crystal": [{"form": "in place of Cu", "r²SCAN": {"site_without_the_guest": {"neighbours": "12 Cu at a mean 2.53 Å", "Voronoi_volume_A3": 11.4}, "guest_to_neighbours_A": {"Cu": [2.55, 2.55, 2.55, 2.55, 2.55, 2.55, 2.55, 2.55, 2.55, 2.55, 2.55, 2.55]}, "guest_Voronoi_volume_A3": 11.7, "largest_move_of_the_host_A": 0.02, "guest_Bader_charge_e": 0.27}}], "at_the_interface": [{"form": "in place of Cu, 1.1 Å from the plane", "such_places_per_nm2": 4.52, "r²SCAN": {"site_without_the_guest": {"neighbours": "9 Cu at a mean 2.55 Å and 3 Ti at a mean 2.75 Å", "Voronoi_volume_A3": 12.3}, "guest_to_neighbours_A": {"Cu": [2.41, 2.41, 2.41, 2.61, 2.61, 2.61, 2.68, 2.68, 2.68], "Ti": [2.77, 2.77, 2.78]}, "guest_Voronoi_volume_A3": 12.5, "largest_move_of_the_host_A": 0.03, "guest_Bader_charge_e": -0.23, "segregation_energy_eV": -0.31}}, {"form": "in place of Cu, 1.2 Å from the plane (the roomiest site)", "such_places_per_nm2": 13.55, "r²SCAN": {"site_without_the_guest": {"neighbours": "9 Cu at a mean 2.54 Å and 2 Ti at a mean 2.81 Å", "Voronoi_volume_A3": 12.5}, "guest_to_neighbours_A": {"Cu": [2.4, 2.5, 2.51, 2.52, 2.58, 2.62, 2.62, 2.64, 2.68], "Ti": [2.6, 3.0, 3.0]}, "guest_Voronoi_volume_A3": 12.8, "largest_move_of_the_host_A": 0.26, "segregation_energy_eV": -0.14}}, {"form": "in place of Cu, 3.2 Å from the plane", "such_places_per_nm2": 13.55, "r²SCAN": {"site_without_the_guest": {"neighbours": "12 Cu at a mean 2.54 Å", "Voronoi_volume_A3": 11.5}, "guest_to_neighbours_A": {"Cu": [2.51, 2.51, 2.53, 2.54, 2.54, 2.56, 2.56, 2.56, 2.58, 2.58, 2.6, 2.61]}, "guest_Voronoi_volume_A3": 11.8, "largest_move_of_the_host_A": 0.05, "guest_Bader_charge_e": 0.25, "segregation_energy_eV": -0.04}}, {"form": "in place of Cu, 3.2 Å from the plane (the tightest site)", "such_places_per_nm2": 4.52, "r²SCAN": {"site_without_the_guest": {"neighbours": "12 Cu at a mean 2.53 Å", "Voronoi_volume_A3": 11.4}, "guest_to_neighbours_A": {"Cu": [2.51, 2.51, 2.51, 2.55, 2.55, 2.56, 2.56, 2.56, 2.56, 2.58, 2.58, 2.58]}, "guest_Voronoi_volume_A3": 11.7, "largest_move_of_the_host_A": 0.04, "guest_Bader_charge_e": 0.25, "segregation_energy_eV": -0.02}}, {"form": "interstitial, 1.1 Å from the plane", "such_places_per_nm2": 4.52, "r²SCAN": {"nearest_site_of_the_clean_cell_A": 1.47, "guest_to_neighbours_A": {"Cu": [2.33, 2.33, 2.33, 2.6, 2.6, 2.61, 2.61, 2.61, 2.62], "Ti": [2.79, 2.79, 2.79]}, "guest_Voronoi_volume_A3": 11.9, "largest_move_of_the_host_A": 0.9, "guest_Bader_charge_e": -0.16, "segregation_energy_eV": 0.72}}, {"form": "interstitial, 0.9 Å from the plane", "such_places_per_nm2": 4.52, "r²SCAN": {"nearest_site_of_the_clean_cell_A": 1.47, "guest_to_neighbours_A": {"Cu": [2.35, 2.36, 2.36, 2.38, 2.56, 2.56, 2.57], "Ti": [2.71, 2.71, 2.71]}, "guest_Voronoi_volume_A3": 12.1, "largest_move_of_the_host_A": 0.93, "guest_Bader_charge_e": -0.21, "segregation_energy_eV": 0.75}}], "lowest_form": {"segregation_energy_eV": {"r²SCAN": -0.31, "PBEsol": -0.29, "RPBE": -0.28}, "agreement": "The methods agree on the sign. In r²SCAN, PBEsol and RPBE the interface binds the guest. They span 0.03 eV, or 10% of the largest."}, "cohesion": {"method": "The cell is parted between its two materials by 13 Å of vacuum, with a dipole correction, and relaxed. The change in the work of separation is the guest's energy on the faces less that in its lowest form at the interface (Rice and Wang's measure), so a positive one strengthens it and a negative one embrittles it. This is ideal brittle parting, with no plasticity, and it matters only as far as the guest gathers there. r²SCAN relaxed 3 of the potential's forms on the faces. The two materials stay joined at the cell's second interface.", "lab_check": "This sort missed its lab check, of the sign of a guest's effect on adhesion. With the guest in the lowest form that counted on either face, r²SCAN (in some cases r²SCAN+rVV10) had the right sign in 12 of 13 cases where it lowers a measured adhesion, and in 6 of 11 where it raises one (3 of 11 before we found values on oxides' faces unsound, and stopped counting them). With the guest kept on the wire's face those were 9 of 13 and 9 of 11. Most of the measurements are loose, and a bare face can be far more reactive than a real one.", "doubts": ["Some of these results are doubtful; see the notes after them."], "with_the_guest_on_the_face_of_the_wire": {"form": "in place of Cu, 0.2 Å beyond the outermost plane of the face of Cu", "r²SCAN": {"site_without_the_guest": {"neighbours": "9 Cu at a mean 2.52 Å"}, "guest_to_neighbours_A": {"Cu": [2.54, 2.54, 2.54, 2.54, 2.54, 2.54, 2.69, 2.69, 2.69]}, "largest_move_of_the_host_A": 0.04, "guest_Bader_charge_e": 0.19, "change_in_work_function_eV": 0.0, "segregation_energy_eV": -0.47}, "change_in_work_of_separation_eV_per_guest": {"r²SCAN": -0.17, "PBEsol": -0.17, "RPBE": -0.08}, "at_this_coverage": {"r²SCAN": {"J_m2": -0.04, "percent_of_the_clean_work": -1.1}}, "agreement": "The methods agree on the sign. In r²SCAN, PBEsol and RPBE it lowers the work of separation of the interface. They span 0.09 eV, or 53% of the largest."}, "with_the_guest_on_the_face_of_the_other_material": {"form": "added, 2.0 Å beyond the outermost plane of the face of TiN", "r²SCAN": {"guest_to_neighbours_A": {"Ti": [2.63, 2.63, 2.63], "N": [3.6, 3.6, 3.6]}, "largest_move_of_the_host_A": 0.02, "guest_Bader_charge_e": -0.75, "change_in_work_function_eV": -0.03, "segregation_energy_eV": -0.03}, "change_in_work_of_separation_eV_per_guest": {"r²SCAN": 0.28, "PBEsol": 0.3, "RPBE": 0.13}, "at_this_coverage": {"r²SCAN": {"J_m2": 0.07, "percent_of_the_clean_work": 1.9}}, "agreement": "The methods agree on the sign. In r²SCAN, PBEsol and RPBE it raises the work of this parting, which isn't the easiest. They span 0.17 eV, or 57% of the largest."}, "notes_on_the_results": {"doubts": ["In r²SCAN, PBEsol and RPBE, on the faces, the cell without the guest is magnetic, and the guest can change its moments.", "The clean Cu parts more easily within itself, so this isn't where the joint would break, and its own atoms may also gain by staying on the other face."]}}, "structure": {"about": "The lowest form at the interface, relaxed in r²SCAN, in Å, from the guest outwards. The interface is normal to z.", "cell": [[7.585, 4.379, 0.0], [-7.585, 4.379, 0.0], [0.0, 0.0, 24.258]], "atoms": "Ga 0.00 0.00 0.00; Cu -2.41 0.00 -0.08; Cu 1.21 -2.09 -0.08; Cu 1.21 2.09 -0.08; Cu -0.03 -1.46 -2.16; Cu -1.25 0.76 -2.16; Cu 1.28 0.70 -2.16; Cu -1.34 -2.31 -0.08; Cu 2.67 -0.01 -0.07; Cu -1.33 2.33 -0.08; Ti 1.65 0.00 2.23; Ti -0.84 -1.43 2.22; Ti -0.84 1.44 2.22; Cu -2.53 -1.46 -2.16; Cu 2.53 -1.46 -2.16; Cu 0.00 2.93 -2.16; N 0.83 -1.47 3.37; N 0.83 1.47 3.37; N -1.71 0.00 3.37; Ti 1.69 -2.95 2.22; Ti 1.69 2.95 2.22; Ti -3.42 0.00 2.22; Cu -3.85 -2.07 -0.08; Cu -3.86 2.08 -0.08; Cu 1.29 -3.63 -2.15; Cu -3.79 0.70 -2.15; Cu 2.50 2.93 -2.15; Cu 3.82 0.76 -2.15; Cu 1.26 -0.73 -4.22; Cu -1.27 -0.72 -4.22; Cu 0.00 1.46 -4.22; Ti -0.01 0.00 4.61; N 3.35 0.00 3.37; N -1.70 -2.91 3.37; N -1.70 2.92 3.37; Ti 4.21 -1.43 2.21; Ti 4.22 1.43 2.21; Cu 5.05 0.00 0.01; Cu -5.06 0.00 0.02; Cu 0.00 -2.92 -4.21; Cu 2.53 1.46 -4.21; Cu -2.53 1.46 -4.21; Ti 2.51 -1.46 4.59; Ti 2.52 1.46 4.59; Ti -0.01 -2.92 4.59; Ti -0.01 2.92 4.59; Ti -2.54 -1.46 4.59; Ti -2.54 1.46 4.59; N -4.22 -1.47 3.37; N -4.22 1.47 3.37; Cu 5.02 -1.45 -2.15; Cu 3.79 -0.72 -4.21; Cu -2.52 -2.92 -4.21; Cu -1.27 3.64 -4.21; Cu 2.53 -2.92 -4.22; Cu -3.80 -0.73 -4.22; N 1.67 0.00 5.87; N -0.86 -1.46 5.87; N -0.86 1.46 5.87; Cu -0.01 0.00 -6.28; Cu 6.33 0.69 -2.15; N 1.67 -2.92 5.87; Cu 2.52 0.00 -6.28; N 1.67 2.92 5.87; Cu 1.26 -2.19 -6.28; Cu 1.26 2.19 -6.28; Cu -1.27 -2.19 -6.28; Cu -1.27 2.19 -6.28; Cu -2.54 0.00 -6.27; N -3.39 0.00 5.87; Ti 5.04 0.00 4.60; Ti -5.07 0.00 4.60; Ti 6.70 0.00 2.21; Ti 0.83 -1.46 7.14; Ti 0.83 1.47 7.14; Ti -1.71 0.00 7.14; N 4.20 -1.46 5.87; N 4.20 1.46 5.87; Cu -7.45 0.00 -0.08; N -6.77 0.00 3.37; Cu -6.32 -0.72 -4.22; Cu 3.79 -2.19 -6.27; Cu 3.79 2.19 -6.27; Ti 3.35 0.00 7.14; Ti -1.70 -2.91 7.14; Ti -1.70 2.92 7.14; Cu 5.05 0.00 -6.27; Cu -5.06 0.00 -6.28; N -0.02 0.01 8.33; Ti -4.23 -1.46 7.14; Ti -4.23 1.47 7.14; Cu 1.25 0.74 -8.34; Cu -0.01 -1.46 -8.34; Cu -1.28 0.73 -8.34; Cu 2.52 -1.46 -8.34; Cu -0.01 2.92 -8.34; Cu -2.54 -1.46 -8.34; N 2.51 -1.45 8.37; N 2.51 1.46 8.37; N -0.02 -2.91 8.37; N -0.02 2.92 8.37; N -2.54 -1.45 8.37; N -2.54 1.46 8.37; N 6.73 0.00 5.87; Cu 3.78 0.73 -8.33; Cu 1.25 -3.65 -8.33; Cu -3.80 0.74 -8.33; Ti 1.64 0.01 9.52; Ti -0.84 -1.43 9.52; Ti -0.84 1.44 9.52; N 5.04 0.01 8.33; N -5.07 0.01 8.33; Ti -6.76 0.00 7.14; Cu 7.58 0.00 -6.27; Cu 5.05 -1.46 -8.33; Cu -5.06 -1.46 -8.33; Ti 1.69 -2.94 9.52; Ti 1.69 2.95 9.52; Ti -3.42 0.01 9.52; Cu 6.31 0.74 -8.33; Cu 1.26 -0.70 -10.40; Cu -0.04 1.46 -10.40; Cu -1.25 -0.75 -10.40; Ti 4.21 -1.43 9.52; Ti 4.21 1.44 9.52; Cu 2.52 1.46 -10.39; Cu -0.01 -2.92 -10.39; Cu -2.54 1.46 -10.39; Cu 2.49 -2.92 -10.40; Cu 1.27 3.63 -10.40; Cu -3.80 -0.70 -10.40; Cu 3.80 -0.75 -10.40; Cu 5.01 1.46 -10.40; Ti 6.70 0.01 9.52; Cu -0.02 0.01 11.72; Cu 1.18 -2.07 11.79; Cu 1.18 2.08 11.79; Cu -2.41 0.01 11.79; Cu 2.65 0.01 11.79; Cu -1.34 -2.30 11.79; Cu -1.35 2.31 11.79; Cu 6.32 -0.70 -10.40; Cu -3.87 2.08 11.79; Cu -3.88 -2.07 11.79; Cu 5.04 0.01 11.72; Cu -5.07 0.01 11.72; Cu -7.47 0.01 11.79"}, "run_times": ["relaxations with the learned potential PET-MAD, which propose the guest's sites, 3 runs (108 to 147 atoms): 92 to 199 s each on 16 vCPUs (AMD EPYC, Intel Xeon).", "r²SCAN relaxation, 14 runs (108 to 148 atoms): 95 to 1,529 s each on 8 vCPUs (AMD EPYC, Intel Xeon).", "r²SCAN single point, with a search for lower electronic states, in the DFT code, 3 runs (108 to 147 atoms): 36 to 212 s each on one H200.", "r²SCAN single point, with a search for lower electronic states, in the DFT code (108 atoms): 513 s on 16 vCPUs (AMD EPYC).", "PBEsol stresses of the perfect crystal, for its lattice, in the DFT code (1 atoms): 4 s on 16 vCPUs (AMD EPYC).", "PBEsol single point, with a search for lower electronic states, in the DFT code (108 atoms): 470 s on 16 vCPUs (Intel Xeon).", "PBEsol single point, with a search for lower electronic states, in the DFT code, 3 runs (108 to 147 atoms): 22 to 71 s each on one H200.", "RPBE stresses of the perfect crystal, for its lattice, in the DFT code (1 atoms): 5 s on 16 vCPUs (AMD EPYC).", "RPBE single point, with a search for lower electronic states, in the DFT code (108 atoms): 606 s on 16 vCPUs (Intel Xeon).", "RPBE single point, with a search for lower electronic states, in the DFT code, 4 runs (108 to 148 atoms): 30 to 84 s each on one H100.", "r²SCAN single point, with a search for lower electronic states, in the DFT code, 8 runs (147 to 148 atoms): 50 to 152 s each on one H100.", "PBEsol single point, with a search for lower electronic states, in the DFT code, 3 runs (147 to 148 atoms): 31 to 82 s each on one H100.", "RPBE single point, with a search for lower electronic states, in the DFT code, 2 runs (147 atoms): 28 to 65 s each on one H200.", "r²SCAN relaxation, 5 runs (147 to 148 atoms): 28 to 54 s each on one H100."]}